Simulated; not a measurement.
{"formula": "Ca2YMg", "space_group": "P4mm", "property": "orbital make-up of the electronic states", "method": {"name": "r²SCAN, with Löwdin's projections of the states", "program": "our DFT code", "known_error": "In our tests on 61 crystals, our DFT code and VASP agreed within 0.05 eV on a centre and 1 point on a share nine times in ten, but another choice of orbitals often changes a share by 10 to 60% of itself, and typically moves a centre by 0.1 eV, or by 0.3 for an early metal's d and 0.7 for a metal's p."}, "notes": ["Our DFT code projects the states on free atoms' orbitals, made orthogonal by Löwdin's method, and our own script averages over energy, so counts and shares are approximate.", "A shell's centre is the mean energy of the middle 80% of its filled states, over all its element's atoms, and its marks are the means around their 10% and 90% points. Its count includes its share of the bonds, so a formally empty shell has one too.", "Energies are from the Fermi level, and states are counted down to −17 eV. A shell may have gaps between its marks, so its centre is a mean and needn't be a level. Weight in a distant band can pull a mark far out, and the centre too.", "Densities of states are of both spins, and are converged to about 5%, except beside narrow peaks and in dips. Those at the Fermi level are averaged over about 0.1 eV, so beside a steep edge they take in its tail.", "The rest of the states lies in shells that aren't named, such as most elements' outer s, or in no orbital, as between the atoms. Most metals' empty p shells aren't projected on, so their neighbours' counts and shares take in part of that weight.", "The empty d shell of Ca is projected on for the shares, and not for the counts.", "The d shells of Ca and Y are wide enough to take in part of the neighbours' states, so their weight in the filled states and at the Fermi level can be too high.", "The remaining notes are on the crystal's structure and ground state.", "r²SCAN can give a metal moments that are too large, or that the real one lacks, and can choose the wrong order."], "caution": "The crystal's structure or ground state is in some doubt; see the notes after the results.", "values": {"filled_shells": {"Y 4d": {"electrons_per_atom": 2.4, "centre_eV": -0.82, "lower_mark_eV": -2.2, "upper_mark_eV": -0.1}}, "states_at_the_fermi_level_per_eV_per_atom": 0.88, "mean_states_per_eV_per_atom_in_ranges_from_the_fermi_level": {"−1.5 to 0 eV": 0.83, "−0.3 to 0 eV": 1.16, "0 to 0.3 eV": 0.79, "0 to 1.5 eV": 1.08}, "shares_at_the_fermi_level_percent": {"Y 4d": 39, "Ca 3d": 35, "the rest": 26}, "states_at_the_fermi_level_per_eV_per_atom_of_its_element": {"Ca 3d": 0.62, "Y 4d": 1.36}}, "structure": {"cell": {"a": 3.837, "c": 9.491}, "sites": [["Ca", "1a", 0, 0, 0], ["Ca", "1b", 0.5, 0.5, 0.3095], ["Y", "1a", 0, 0, 0.5848], ["Mg", "1b", 0.5, 0.5, 0.7812]], "relaxed_in": "r²SCAN", "starting_structure": "a calculated one from the Alexandria database"}, "ground_state": {"method": "r²SCAN", "program": "our DFT code", "energy_above_hull_meV_per_atom": 54, "magnetic_order": "antiferromagnetic"}, "notes_on_the_results": {"notes": ["Within 1.5 eV of the Fermi level the density of states, per eV and atom and averaged over about 0.1 eV, is highest (1.63) at +1.45 eV. Within 1.5 eV of the Fermi level it is lowest (0.51) at −1.35 eV.", "The remaining notes are on the crystal's structure and ground state.", "In its magnetic order, a distortion shifts atoms by up to 0.02 Å, which is averaged out in the structure that is given."]}, "run_times": {"this_property": ["Our DFT code, r²SCAN single point with density of states, 2 runs (16 atoms, 108 k-points, 595-point k-mesh for the density of states, spin-polarised): 2.9 to 3.3 min each on 16 vCPUs (AMD EPYC).", "Of these, the runs added for the analysis of the shells (methods run: r²SCAN) used 47 vCPU-minutes.", "Of these, the runs added for the analysis of the Fermi level (methods run: r²SCAN) used 53 vCPU-minutes.", "A calculation may also rest on runs that weren't added for it."]}}